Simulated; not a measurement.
{"property": "adsorption energy", "adsorbate": "AlMe3", "adsorbate_name": "trimethylaluminium", "adsorbate_formula": "C3H9Al", "surface": "bare wurtzite ZnO(10-10)", "series": ["Adsorption of the methylaluminium chlorides on bare wurtzite ZnO(10-10), changing the number of Cl", "Adsorption of compounds of Al on bare wurtzite ZnO(10-10), changing the ligands", "Adsorption of the compounds MMe3 on bare wurtzite ZnO(10-10), changing the central atom M", "Adsorption of AlMe3 on the bare nonpolar faces of hexagonal semiconductors, changing the compound", "Adsorption of AlMe3 on bare oxides, changing the oxide", "Adsorption of AlMe3 on wurtzite ZnO(10-10), changing how the surface is ended"], "definition": "The energy of the slab with one adsorbate, less those of the relaxed clean slab and the free adsorbate, so that a negative one means binding. It has no zero-point, thermal or spin–orbit term.", "method": "Plane-wave PAW DFT, with a dipole correction and Gaussian smearing of 0.01 eV, extrapolated to none. r²SCAN+rVV10 relaxed the slabs at a cutoff of 570 eV with the Γ point. rev-vdW-DF2, RPBE-D3, HSE06-D3 and ωB97M-V are self-consistent single points on those structures, at 510 eV (570 for ωB97M-V). D3 is the dftd3 library's, with zero damping for RPBE and Becke–Johnson damping for HSE06. The free adsorbate is in a box, at Γ, relaxed from a conformer that the learned potential OrbMol chose. The DFT code's cutoffs are the middle of a smooth edge, and its single points have its search for lower electronic states. The slab's runs have no spin, and that with the adsorbate was tested for a magnetic state.", "slab": "The slab was cut from the bulk crystal, with 4 bilayers, of which the lowest 2 are held. Its back is bare and relaxed. Its cell has 64 Zn and 64 O, and one adsorbate on one side, which is 0.75 per nm².", "search": "The learned potential PET-MAD with D3 and another learned potential proposed poses from 240 starts and 48 further moves. DFT took a few steps in 12 trials, and went on to relax 5. The search was for the whole molecule, and didn't look for its reactions, whose products may lie much lower. Starts were put in contact, so a barrier may lie between the gas and a structure here.", "known_errors": "Against 25 measured energies of small molecules on bare MgO, TiO₂ and ZnO, r²SCAN+rVV10 passed our check. It missed them by 0.12 eV on average (20% of their mean), always binding too strongly, and changes between like cases by 0.08 eV (23%). The other methods' errors in the energies were 9% in rev-vdW-DF2, 17% in RPBE-D3, 24% in HSE06-D3 and 19% in ωB97M-V. None of those adsorbates had Al, so this case counts as unchecked. In 76 adsorptions of molecules on silicon and, less often, its oxide and nitride, mostly weak ones, the mean differences from our values corrected to CCSD(T) were 8% (0.05 eV) for r²SCAN+rVV10, 10% for rev-vdW-DF2, 12% for ωB97M-V, 15% for RPBE-D3 and 17% for HSE06-D3. In 70 random cases, two searches that were at least as thorough as this one differed by over 0.05 eV in five (by up to 1.2 eV, or about 50%), and in a sixth only one of them found a minimum with the molecule whole. So a lower structure is missed in a few per cent or more. In 25 cases, 1.3 to 2 times the area moved the energy by 0.02 eV on average (1%), and 0.19 at most. In 27 cases on nine crystalline faces, a slab half as thick again moved it by 0.01 eV on average (1%) and 0.08 at most, but on rutile TiO₂(110) the thickness moved it by up to 0.3 eV (12%).", "notes": ["The energies count from a single molecule, but its vapour can be largely dimers or larger clusters, from which it would bind less strongly."], "adsorption_energy_eV": {"r²SCAN+rVV10": -2.49, "rev-vdW-DF2": -2.15, "RPBE-D3": -2.31, "HSE06-D3": -2.57, "ωB97M-V": -2.5}, "agreement": "The 5 functionals agree on the sign. They span 0.42 eV, or 17% of r²SCAN+rVV10's value.", "the_same_from_half_of_Al2Me6_eV": {"r²SCAN+rVV10": -1.93, "rev-vdW-DF2": -1.71, "RPBE-D3": -1.9, "HSE06-D3": -2.04, "ωB97M-V": -2.02}, "lower_product_from_another_start": {"about": "So in r²SCAN+rVV10 the whole adsorbate is at best metastable. The barrier to this wasn't calculated and may be high, and other products may lie lower.", "binding": "It is split into C2H6Al (bonded to the surface's O and Zn) and CH3 (bonded to the surface's Zn). Within the adsorbate 1 Al–C bond opened.", "energy_from_the_same_zero_eV": {"r²SCAN+rVV10": -2.85, "rev-vdW-DF2": -2.53, "RPBE-D3": -2.85, "HSE06-D3": -2.83, "ωB97M-V": -2.86}}, "log10_of_the_desorption_rate_per_s": {"about": "Only an estimate, which takes the binding energy for the barrier. Its prefactor of 1e16 per second is assumed, and could be off by two or three powers of ten. Each 0.1 eV of error in the energy is about another, and r²SCAN+rVV10 mostly binds too strongly, so the true rate is probably higher, and may lie outside the range. A reaction may come first.", "150 °C": {"r²SCAN+rVV10": -14, "range_over_the_functionals": [-15, -10]}, "300 °C": {"r²SCAN+rVV10": -6, "range_over_the_functionals": [-7, -3]}}, "in_r²SCAN+rVV10": {"geometry": {"about": "A bond here is a distance within 0.4 Å of the sum of two covalent radii, or 0.3 Å with H.", "binding": "Its Al is bonded to 1 O of the surface; 1 of its C is bonded to 1 Zn of the surface.", "bonds_to_the_surface": {"adsorbate Al (which had bonds to 3 C) to surface O (which had bonds to 3 Zn)": {"ang": [1.81], "bond_index_ICOBI": [0.59]}, "adsorbate C (which had bonds to 1 Al and 3 H) to surface Zn (which had bonds to 3 O)": {"ang": [2.07], "bond_index_ICOBI": [0.27]}}, "height_of_its_lowest_Al_over_the_outermost_O_ang": 1.85, "its_most_changed_bonds_free_and_adsorbed_ang": {"Al–C": [[1.953, 2.225], [1.953, 1.962], [1.953, 1.96]]}, "angles_free_and_adsorbed_deg": {"at its bonded Al": [[120.0, 120.0, 120.0], [107.2, 107.7, 115.8]]}, "largest_move_in_the_slab_but_for_H_ang": {"Zn": 0.51}, "shortest_distance_to_its_periodic_images_ang": 5.29}, "parts_of_the_energy_eV": {"straining_the_slab": 0.68, "straining_the_adsorbate": 1.4, "between_its_periodic_images_without_the_slab": 0.0, "joining_the_two_in_those_shapes": -4.57}, "rVV10's_term_within_the_whole_eV": -0.38, "bader_charges_e": {"net_on_the_adsorbate's_atoms": 0.26, "at_its_closest_bonds_before_and_after": {"adsorbate Al (which had bonds to 3 C)": [2.35, 2.43], "surface O (which had bonds to 3 Zn)": [-1.24, -1.47], "adsorbate C (which had bonds to 1 Al and 3 H)": [-0.75, -0.67], "surface Zn (which had bonds to 3 O)": [1.25, 1.2]}}, "dipole_of_the_free_adsorbate_debye": 0.0, "shift_of_the_vacuum_level_on_adsorption_eV": 0.08, "other_relaxed_structures": [{"binding": "Its Al is bonded to 1 O of the surface.", "closest_bonds": ["adsorbate Al (which had bonds to 3 C) to surface O (which had bonds to 3 Zn), 1.86 Å"], "energy_from_the_same_zero_eV": -2.26}], "structure": {"about": "In Å, from the slab's nearest atom, with z along the outward normal.", "cell_ang": [[12.903, 0.0, 0.0], [0.0, 10.392, 0.0], [0.0, 0.0, 30.0]], "adsorbate": ["Al -0.03 -0.06 1.81", "C 1.69 0.32 2.66", "H 2.50 -0.38 2.42", "H 1.58 0.35 3.75", "H 2.07 1.31 2.37", "C -1.57 0.94 2.52", "H -1.44 2.01 2.28", "H -1.63 0.90 3.61", "H -2.53 0.64 2.11", "C -0.47 -2.22 2.10", "H -1.55 -2.26 2.28", "H -0.13 -3.26 2.03", "H 0.01 -1.90 3.05"], "nearest_atoms_of_the_slab": ["O 0.00 0.00 0.00", "Zn -0.05 -2.07 0.08", "O -3.23 -0.08 -0.08", "O 3.21 -0.06 -0.09", "O -0.02 -5.22 -0.01", "Zn -1.64 0.55 -0.91", "Zn -3.24 -1.90 -0.40", "Zn 1.62 0.56 -0.91", "Zn 3.19 -1.88 -0.38", "Zn -0.02 3.37 -0.36", "O -1.59 -2.64 -0.99", "O -1.62 2.52 -0.99", "Zn -3.23 3.34 -0.35", "O 1.52 -2.63 -0.94", "Zn -1.63 -4.61 -0.86", "Zn 3.20 3.35 -0.37", "O 1.58 2.53 -0.98", "Zn 1.59 -4.60 -0.85", "Zn -4.85 0.56 -0.86"]}}, "orbital_levels_from_the_vacuum_eV": {"about": "A thin slab's edges differ from a thick crystal's, and may be those of either face. An empty level within 1.2 eV of the vacuum is left out.", "r²SCAN+rVV10": {"clean_slab_over_the_whole_zone": {"highest_filled": -5.9, "lowest_empty": -4.64}, "free_adsorbate": {"highest_filled": -6.51}, "with_the_adsorbate_on_the_mesh": {"highest_filled": -5.99, "lowest_empty": -4.69, "shares_of_those_on_the_adsorbate": [0.0, 0.01]}}, "HSE06": {"clean_slab_over_the_whole_zone": {"highest_filled": -6.7, "lowest_empty": -4.16}, "free_adsorbate": {"highest_filled": -7.15}, "with_the_adsorbate_on_the_mesh": {"highest_filled": -6.84, "lowest_empty": -4.26, "shares_of_those_on_the_adsorbate": [0.23, 0.01]}}}, "runs_below": "They are those on the slab with its adsorbate, and any that ran out of memory. The references' had like inputs, and are left out with their warnings. The first steps were stopped after six on purpose, which the DFT code can call a failure.", "run_times": ["relaxations with a learned potential, and not DFT (141 atoms): 49 s on one shared H100.", "search for poses with the learned potential PET-MAD-S 1.6.0 and D3 (141 atoms): 972 s on 16 vCPUs (AMD EPYC).", "r²SCAN+rVV10 first steps from several poses in the DFT code, 4 runs (141 atoms): 178 to 347 s each on 8 vCPUs (AMD EPYC).", "r²SCAN+rVV10 relaxation, 5 runs (141 atoms): 38 to 481 s each on 8 vCPUs (AMD EPYC, Intel Xeon).", "r²SCAN+rVV10 single point, 4 runs (141 atoms): 147 to 325 s each on 8 vCPUs (AMD EPYC).", "rev-vdW-DF2 and RPBE single points, 2 runs (141 atoms): 56 to 67 s each on 8 vCPUs (AMD EPYC).", "HSE06 single point, 2 runs (141 atoms): 14 to 19 s each on one H200.", "ωB97M-V single point, 2 runs (141 atoms): 21 s each on one H200.", "run in the DFT code that needed more memory: 50 s on 8 vCPUs (AMD EPYC)."]}